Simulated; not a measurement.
{"formula": "MoTe2", "space_group": "P-6m2", "property": "phonon spectrum", "method": {"name": "harmonic phonons by finite displacements in r²SCAN+rVV10", "program": "The DFT code for the forces and phonopy 4.13 for the interpolation, with our own scripts for the force constants and sums", "known_error": "In our tests of r²SCAN on insulators without moments, the highest optical frequency at Γ, without any longitudinal shift, was typically 1.3% from the measured one (91 crystals) and the entropy at 298 K 1.2% (62), with nine in ten within about 6 and 4%, but one soft polar mode was 30% too low."}, "notes": ["The force constants are from frozen waves at 4 distinct wavevectors, on a superlattice that is at least 7 Å across.", "The LO–TO splitting is from Born charges and ε∞ found by perturbation theory with r²SCAN.", "The sums over the modes are given whether or not the crystal survives to each temperature, and leave out anharmonicity and thermal expansion.", "An instability between the calculated wavevectors could be missed, as could a weak one to a uniform strain.", "The Debye temperature is that of a Debye spectrum with the same mean frequency, and can lie far from the usual one, which rests on the sound waves.", "The dispersion's lines are in the reciprocal axes of the conventional cell, and run from Γ up to the wave that doubles the primitive cell. A point with * is interpolated, which is least sure for the lowest branches, and can make a real mode imaginary. At ζ = 0 the longitudinal modes have their shift for that direction. On a superlattice under 10 Å across, a low mode with * can be off by half or more, as one was in our test of HfVGe.", "The values leave out spin–orbit coupling.", "The remaining notes are on the crystal's structure and ground state.", "Without spin–orbit coupling, a narrow gap in r²SCAN+rVV10 of a compound of Sb, Te, Hg or Tl can be too wide as well as too narrow."], "caution": "Some of these results are doubtful; see the notes after them.", "structure": {"cell": {"a": 3.547, "c": 28.715}, "sites": [["Mo", "1a", 0, 0, 0], ["Mo", "1d", "1/3", "2/3", 0.5], ["Mo", "2g", 0, 0, 0.2523], ["Te", "2g", 0, 0, 0.4376], ["Te", "2h", "1/3", "2/3", 0.0624], ["Te", "2i", "2/3", "1/3", 0.1899], ["Te", "2i", "2/3", "1/3", 0.3147]], "relaxed_in": "r²SCAN+rVV10", "starting_structure": "a calculated one from the Open Quantum Materials Database"}, "values": {"has_imaginary_modes": null, "highest_frequency_cm-1": 294, "optical_frequencies_at_gamma_cm-1": [11, 11, 13, 13, 19, 19, 23, 23, 33, 118, 118, 119, 119, 119, 119, 120, 120, 174, 176, 176, 178, 238, 238, 238, 238, 238, 238, 238, 238, 290, 293, 294, 294], "frequencies_at_zone_boundary_cm-1": {"A": [6, 6, 7, 7, 12, 13, 14, 14, 19, 19, 29, 31, 118, 118, 119, 119, 119, 119, 120, 120, 175, 175, 177, 178, 238, 238, 238, 238, 238, 238, 238, 238, 293, 293, 294, 294], "M": [76, 78, 78, 81, 101, 102, 103, 106, 106, 107, 108, 108, 132, 133, 133, 134, 149, 150, 151, 152, 164, 165, 165, 166, 234, 234, 234, 234, 240, 240, 241, 241, 255, 255, 255, 255], "L": [77, 77, 79, 80, 101, 101, 104, 104, 106, 107, 108, 108, 132, 132, 133, 134, 149, 150, 152, 152, 164, 164, 165, 166, 234, 234, 234, 234, 240, 240, 241, 241, 255, 255, 255, 255]}, "dispersion_cm-1": {"(ζ, 0, 0)": {"ζ = 0": [0, 0, 0, 11, 11, 13, 13, 19, 19, 23, 23, 33, 118, 118, 119, 119, 119, 119, 120, 120, 174, 176, 176, 178, 238, 238, 238, 238, 238, 238, 238, 248, 290, 293, 294, 294], "ζ = 1/4*": [53, 55, 55, 58, 62, 65, 65, 67, 86, 88, 88, 89, 125, 126, 126, 127, 140, 142, 142, 144, 161, 162, 162, 163, 236, 236, 236, 236, 246, 247, 247, 248, 272, 273, 273, 273], "ζ = 1/2": [76, 78, 78, 81, 101, 102, 103, 106, 106, 107, 108, 108, 132, 133, 133, 134, 149, 150, 151, 152, 164, 165, 165, 166, 234, 234, 234, 234, 240, 240, 241, 241, 255, 255, 255, 255]}, "(ζ, ζ, 0)": {"ζ = 0": [0, 0, 0, 11, 11, 13, 13, 19, 19, 23, 23, 33, 118, 118, 119, 119, 119, 119, 120, 120, 174, 176, 176, 178, 238, 238, 238, 238, 238, 238, 238, 248, 290, 293, 294, 294], "ζ = 1/3*": [99, 99, 99, 99, 105, 107, 107, 108, 118, 118, 118, 119, 142, 143, 144, 144, 147, 147, 148, 149, 150, 151, 152, 152, 230, 230, 230, 230, 243, 243, 243, 243, 250, 251, 251, 251], "ζ = 1/2": [76, 78, 78, 81, 101, 102, 103, 106, 106, 107, 108, 108, 132, 133, 133, 134, 149, 150, 151, 152, 164, 165, 165, 166, 234, 234, 234, 234, 240, 240, 241, 241, 255, 255, 255, 255]}, "(0, 0, ζ)": {"ζ = 0": [0, 0, 0, 11, 11, 13, 13, 19, 19, 23, 23, 33, 118, 118, 119, 119, 119, 119, 120, 120, 174, 176, 176, 178, 238, 238, 238, 238, 238, 238, 238, 238, 293, 293, 294, 294], "ζ = 1/4*": [3, 3, 6, 9, 9, 14, 14, 18, 19, 19, 27, 32, 118, 118, 119, 119, 119, 119, 120, 120, 174, 175, 177, 178, 238, 238, 238, 238, 238, 238, 238, 238, 293, 293, 294, 294], "ζ = 1/2": [6, 6, 7, 7, 12, 13, 14, 14, 19, 19, 29, 31, 118, 118, 119, 119, 119, 119, 120, 120, 175, 175, 177, 178, 238, 238, 238, 238, 238, 238, 238, 238, 293, 293, 294, 294]}}, "density_of_states": {"bin_width_cm-1": 20, "percent_of_modes": [0, 2, 4, 7, 11, 10, 11, 16, 6, 0, 0, 11, 17, 4, 1]}, "mean_frequency_cm-1": 159, "mean_frequency_by_element_cm-1": {"Mo": 205, "Te": 135}, "debye_temperature_of_the_mean_frequency_K": 304, "widest_gap_cm-1": 52, "branch_groups": [{"branches": 24, "range_cm-1": [0, 178], "kinetic_energy_percent": {"Te": 87, "Mo": 13}}, {"branches": 12, "range_cm-1": [230, 294], "kinetic_energy_percent": {"Mo": 74, "Te": 26}}], "zero_point_energy_meV_per_atom": 29.5, "vibrational_free_energy_meV_per_atom": {"50 K": 29, "100 K": 25, "200 K": 4, "298 K": -27, "600 K": -167, "1000 K": -412}, "vibrational_entropy_J_per_K_mol_atoms": {"50 K": 4.1, "100 K": 12.5, "200 K": 26.1, "298 K": 35.2, "600 K": 52.2, "1000 K": 64.8}, "isochoric_heat_capacity_J_per_K_mol_atoms": {"50 K": 7.9, "100 K": 16.4, "200 K": 22.1, "298 K": 23.6, "600 K": 24.6, "1000 K": 24.8}, "isochoric_specific_heat_at_298_K_J_per_g_K": 0.201, "mean_on_site_force_constant_N_per_m": {"Mo": 269, "Te": 160}, "rms_displacement_along_one_axis_at_298_K_Å": null, "rms_displacement_along_one_axis_at_0_K_Å": null, "rms_displacement_by_axis_at_298_K_Å": null}, "measured": ["Measured on MoTe2 (P63/mmc): highest zone-centre phonon 290 cm⁻¹ (micro-Raman).", "Measured on MoTe2 (P63/mmc): standard entropy 115.27 J/(mol K)."], "ground_state": {"method": "r²SCAN+rVV10", "program": "dft", "energy_above_hull_meV_per_atom": 8, "magnetic_order": "none"}, "notes_on_the_results": {"notes": ["The mode of 6 cm⁻¹ at A is within the calculation's noise of zero, and so might be imaginary.", "The optical frequencies at Γ are without the shift of the longitudinal modes, which takes none above the highest.", "The zone's boundary is listed only where a wave doubles the cell. The softest mode there has 73% of its kinetic energy on Te and 27% on Mo, and moves the atoms mostly perpendicular to c.", "A mode at Γ or on the zone's boundary is too soft, beside the calculation's noise, to be sure of its frequency or that it's real, so the displacements are unsettled and may be far off, and the sums at 50 to 200 K are less sure than the rest.", "The remaining notes are on the crystal's structure and ground state.", "The crystal lies 8 meV per atom above another structure of this formula, a measured one (COD 9009147) in space group P6_3/mmc."]}, "run_times": {"this_property": ["r²SCAN+rVV10 single point (12 atoms, 288 k-points): 43 s on 4 vCPUs (AMD EPYC).", "r²SCAN+rVV10 single point, 44 runs: from 33 s (12 atoms, 288 k-points) to 3.6 min (24 atoms, 144 k-points) on 16 vCPUs, summing to 61 min.", "r²SCAN DFPT permittivity and Born charges with their ground state (12 atoms, 162 k-points, further k-points of its own for the field's response): 43 s on 16 vCPUs (AMD EPYC).", "phonopy, phonon spectrum and thermal properties from given force constants (12 atoms): 3 s on 4 vCPUs (Intel Xeon).", "phonopy, phonon density of states from given force constants (12 atoms): 2 s on 4 vCPUs (Intel Xeon).", "phonopy, phonon dispersion from given force constants (12 atoms): 2 s on 4 vCPUs (Intel Xeon).", "Together these used 16 vCPU-hours."]}}